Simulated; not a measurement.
{"formula": "Fe7Co", "space_group": "Cmmm", "property": "magnetic ground state among collinear orders", "method": {"name": "r²SCAN", "program": "dft", "known_error": "On metals of V to Ni other than oxides and halides in our tests, it told rightly whether a magnet has a net moment or is an antiferromagnet in 82 of 96, made strong magnets' net moments 14% too large on average, and gave moments to 13 of 22 that have no magnetic order. Its competing phases and elements may have used one too. Put on one zero, their energies agreed within 0.13 meV per atom in nine of ten, but about one magnetic run in fifty ended in another state."}, "notes": ["The moments are spins alone, and a site's is that within a sphere whose radius is about 0.4 of its atom's shortest bond.", "A label such as Fe1 counts that element's sites, in the structure's order.", "Moments that are too large can reverse the polarisation's sign, as they do in iron.", "r²SCAN puts the magnetic metals Cr, Fe and Co too low in energy beside many of their compounds, so one that has been made can seem unstable, most of all where that element is among its competing phases.", "In our tests r²SCAN made most magnetic metals' net moments too large, a few by over half. A weak moment can be several times too large, and even a large one may not be real."], "caution": "Some of these results are doubtful; see the notes after them.", "structure": {"cell": {"a": 5.716, "b": 11.431, "c": 2.842}, "sites": [["Fe", "2a", 0, 0, 0], ["Fe", "4i", 0, 0.2482, 0], ["Fe", "8q", 0.2462, 0.3767, 0.5], ["Co", "2b", 0.5, 0, 0]], "relaxed_in": "r²SCAN", "starting_structure": "a calculated one from the Alexandria database"}, "values": {"magnetic_order": "ferromagnetic", "kind_of_order_is_decided_in_this_method": true, "net_moment_μB_per_formula_unit": 20.37, "magnetisation_T": 2.56, "site_moments_μB": {"Fe1": 2.75, "Fe2": 2.79, "Fe3": 2.83, "Co": 1.91}, "spin_polarisation_at_fermi_level_percent": -60, "list_of_orders": [{"order": "parallel spins", "energy_meV_per_magnetic_atom": 0}, {"order": "spins opposed in none of the Co–Fe3 pairs at 2.45 Å, none of the Fe1–Fe3 pairs at 2.47 Å, half of the Fe2–Fe3 pairs at 2.48 Å and all of the Fe1–Fe2 pairs at 2.84 Å", "energy_meV_per_magnetic_atom": 169}, {"order": "spins opposed in none of the Co–Fe3 pairs at 2.45 Å, none of the Fe1–Fe3 pairs at 2.47 Å, half of the Fe2–Fe3 pairs at 2.48 Å and none of the Fe1–Fe2 pairs at 2.84 Å", "energy_meV_per_magnetic_atom": 172}]}, "ground_state": {"method": "r²SCAN", "program": "dft", "energy_above_hull_meV_per_atom": 2}, "notes_on_the_results": {"notes": ["By their coarse meshes of k-points, the list's energies can be several meV off.", "The polarisation is averaged over about 0.1 eV, and is negative since it favours the minority spin.", "This is the lowest state found from 35 collinear starts. The list's distances and energies, per Fe or Co atom, are from rougher runs with fewer k-points, on the structure relaxed from parallel spins. With the two compared states relaxed and with the full k-points, the best other state lies 164 meV per Fe or Co atom higher. The list leaves out further states, from +176 up."]}}